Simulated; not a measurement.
{"formula": "EuZnSi", "space_group": "P6_3/mmc", "property": "band gap", "method": {"name": "HSE06, without phonons or spin–orbit coupling", "program": "dft", "known_error": "In our tests HSE06 closed several narrow gaps, of up to 0.3 eV, and an optical one of 0.75 eV. A zero can also be false where the real crystal has a lower symmetry."}, "notes": ["The remaining notes are on the crystal's structure and ground state.", "r²SCAN puts Eu's filled 4f levels too high, which narrows the gap of a compound of divalent Eu or closes it, and its volume can be 5% too small.", "r²SCAN can choose the wrong magnetic order in a metal."], "caution": "The crystal's structure or ground state is in some doubt; see the notes after the results.", "structure": {"cell": {"a": 4.208, "c": 8.608}, "sites": [["Eu", "2a", 0, 0, 0], ["Zn", "2c", "1/3", "2/3", 0.25], ["Si", "2d", "1/3", "2/3", 0.75]], "relaxed_in": "r²SCAN", "starting_structure": "a measured one from the Crystallography Open Database"}, "values": {"band_gap_eV": 0.0}, "ground_state": {"method": "r²SCAN", "program": "dft", "energy_above_hull_meV_per_atom": 0, "band_gap_eV": 0.0, "magnetic_order": "ferromagnetic"}, "notes_on_the_results": {"notes": ["Neither spin has a gap at the Fermi level in HSE06.", "The remaining notes are on the crystal's structure and ground state.", "Learned potentials relaxed some other structures of this formula and put them higher, and DFT didn't calculate them, so one may still be lower."]}, "run_times": {"this_property": ["HSE06 single point with band energies, 2 runs (6 atoms, 196 k-points, bands at 7 k-points, spin-polarised): 3.2 to 3.4 min each on 16 vCPUs (AMD EPYC).", "PBEsol+U single point, 2 runs (6 atoms, 32 k-points, spin-polarised): 6 s each on 4 vCPUs (AMD EPYC).", "PBEsol+U search for the lowest filling of the orbitals (6 atoms, 32 k-points, spin-polarised, light settings): 6 s on 4 vCPUs (AMD EPYC).", "Together these used 1.8 vCPU-hours."]}}